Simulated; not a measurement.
{"formula": "Y4Ag", "space_group": "I4/mmm", "property": "Bader charges", "method": {"name": "r²SCAN, with Bader's analysis of the density", "program": "our DFT code", "known_error": "In our tests on over 100 crystals, our DFT code's and VASP's mean charges of an element differed by 0.01 e in the median, and by about 0.3 e at most, in perchlorates, where our DFT code's match a calculation with all the electrons."}, "notes": ["A Bader charge is not an oxidation state: in a salt it's usually smaller, and in an alloy it also counts how the atoms share the space.", "Our own script averages the atoms' charges, and gives any maximum of the density on a bond between two like atoms of a non-metal or metalloid to those atoms."], "caution": "Some of these results are doubtful; see the notes after them.", "structure": {"cell": {"a": 3.618, "c": 22.68}, "sites": [["Y", "4e", 0, 0, 0.194], ["Y", "4e", 0, 0, 0.4195], ["Ag", "2a", 0, 0, 0]], "relaxed_in": "r²SCAN", "starting_structure": "a calculated one from the Alexandria database"}, "values": {"mean_charges_e": null}, "ground_state": {"method": "r²SCAN", "program": "our DFT code", "energy_above_hull_meV_per_atom": 42, "magnetic_order": "antiferromagnetic"}, "notes_on_the_results": {"notes": ["A run for this analysis departs from the ground state's: the energy differs by over 25 meV per atom. So one of the two isn't converged, or they are in different states. For that reason its figures, which follow, don't count as the crystal's values.", "Bader charges, in e, as each element's mean: Ag −1.70.", "The density has maxima away from the nuclei, whose 0.62 electrons per formula unit belong to no atom.", "Some are so faint that a small change of the density could remove them. Y has +0.58 e with them and about +0.43 without, so its charge is not settled.", "The atoms' regions have mean volumes, in Å³, of: Y 27.5 and Ag 32.3. They leave out 4% of the cell, where the density is under 0.001 electrons per bohr³ or belongs to no atom.", "The remaining notes are on the crystal's structure and ground state.", "DFT often gives a metal weak moments that the real one lacks, so this one's may not be real."]}, "run_times": {"this_property": ["Our DFT code, r²SCAN single point with Bader charges, 2 runs (10 atoms, 400 k-points, spin-polarised): 2.0 to 2.2 min each on 16 vCPUs (AMD EPYC)."]}}